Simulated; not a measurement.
{"formula": "Mg2NF", "space_group": "I4_1/amd", "property": "thermal expansion", "method": {"name": "the quasi-harmonic approximation to first order (Grüneisen's relation), by finite displacements in r²SCAN", "program": "The DFT code for the forces and stresses, with our own scripts for the phonons and their sums", "known_error": "In our test of r²SCAN on 31 insulators without moments, mostly simple and all bonded in three dimensions, the mean coefficient near 300 K was typically 9% from the measured one, and nine in ten were within 20%, while the seven whose axes were compared, all uniaxial, were typically 1 × 10⁻⁶/K off along an axis and 4 at worst, which a crystal that expands more may exceed."}, "notes": ["The phonons are frozen waves at 3 special wavevectors, in supercells of up to 32 atoms, with the crystal pulled and pushed by up to 0.8%.", "The modes and the stiffness are kept as at 0 K, so above 300 K a real crystal's coefficient usually rises further than these do.", "The full quasi-harmonic approximation, which lets the crystal soften as it swells, tends to overshoot in insulators. Here the full approximation takes each frequency as a straight line in the strain. In our test on seven cubic crystals, a fifth to a third of its rise over the first-order value came from that simplification.", "The listed modes are at the volume of 0 K, and their Grüneisen parameters are for pressure from all sides. A single mode's is less sure than a group's, above all at a low frequency.", "Left out are defects, melting and other changes of phase, and any anharmonicity beyond the modes' shift with strain.", "A mean coefficient is over the directions, and at one temperature unless a range is named. The bulk moduli are Reuss's bound. Those at 0 and 300 K are the static lattice's at those temperatures' volumes, so they have only the softening that comes from swelling. The modes are grouped by frequency, and their Grüneisen parameters are weighted by heat capacity. Those, the thermal pressures and any compliances are at the volume of 0 K with zero-point motion, and the mean coefficient is the thermal pressure over three times the modulus there.", "Wavevectors q are in the reciprocal axes of the conventional cell.", "The remaining notes are on the crystal's structure and ground state.", "The gap in r²SCAN is typically 20 to 30% too narrow, by our tests."], "caution": "Some of these results are doubtful; see the notes after them.", "structure": {"origin_choice": 2, "cell": {"a": 4.173, "c": 10.054}, "sites": [["Mg", "8e", 0, 0.25, 0.0874], ["N", "4a", 0, 0.75, 0.125], ["F", "4b", 0, 0.25, 0.375]], "relaxed_in": "r²SCAN", "starting_structure": "a calculated one from the Materials Project"}, "values": {"mean_linear_expansion_at_300_K_1e-6_per_K": 10.7, "expansion_by_axis_at_300_K_1e-6_per_K": {"a": 13.3, "b": 13.3, "c": 5.5}, "thermal_pressure_by_axis_at_300_K_MPa_per_K": {"a": 4.7, "b": 4.7, "c": 2.3}, "compliances_at_0_K_per_TPa": {"S11 + S12": 3.61, "S13": -1.65, "S33": 9.05}, "mean_linear_expansion_by_temperature_1e-6_per_K": {"100 K": 2.9, "200 K": 8.2, "300 K": 10.7, "400 K": 11.9, "500 K": 12.6, "700 K": 13.2, "1000 K": 13.5, "1300 K": null}, "mean_linear_expansion_from_300_to_1000_K_1e-6_per_K": 12.8, "fully_quasi_harmonic_expansion_at_300_K_1e-6_per_K": 11.2, "mean_gruneisen_parameter_at_300_K": 1.13, "mean_frequency_by_third_of_the_modes_cm-1": {"lowest": 195, "middle": 324, "highest": 528}, "gruneisen_parameter_by_third_of_the_modes": {"lowest": 0.8, "middle": 1.5, "highest": 1.1}, "part_of_mean_expansion_by_third_of_the_modes_1e-6_per_K": {"lowest": 3.0, "middle": 5.0, "highest": 2.7}, "thermal_pressure_at_300_K_MPa_per_K": 3.3, "zero_point_swelling_percent_of_volume": 1.09, "volume_at_300_K_Å3_per_atom": 11.11, "density_at_300_K_g_per_cm3": 3.05, "static_bulk_modulus_GPa": 106, "bulk_modulus_at_0_K_GPa": 103, "bulk_modulus_at_300_K_GPa": 102, "heat_capacity_at_constant_pressure_at_300_K_J_per_K_mol_atoms": 19.7, "specific_heat_at_300_K_J_per_g_K": 0.967, "calculated_wavevectors": [{"at": "q = (1/4, 0, 1/4)", "percent_of_zone": 25.0, "modes_as_cm-1_and_gruneisen_parameter": [[88, -0.6], [123, 0.1], [130, 0.4], [163, 0.2], [186, 1.3], [230, 1.04], [235, 1.24], [280, 1.42], [284, 1.16], [293, 2.17], [303, 1.91], [303, 2.4], [315, 0.94], [351, 1.3], [367, 1.65], [392, 0.46], [411, 0.82], [441, 0.72], [489, 1.62], [532, 1.26], [545, 1.2], [550, 1.33], [576, 1.29], [665, 0.97]]}, {"at": "q = (1/4, 0, 3/4)", "percent_of_zone": 25.0, "modes_as_cm-1_and_gruneisen_parameter": [[94, -0.2], [121, 0.3], [177, 0.61], [188, 1.07], [216, 1.28], [222, 0.8], [241, 1.04], [264, 1.37], [278, 1.17], [286, 1.66], [302, 1.62], [303, 2.4], [307, 1.74], [332, 0.99], [349, 1.67], [385, 1.1], [403, 0.57], [434, 0.91], [502, 1.45], [521, 1.3], [548, 1.11], [559, 1.29], [607, 1.13], [645, 1.07]]}, {"at": "q = (1/2, 1/4, 1/4)", "percent_of_zone": 50.0, "modes_as_cm-1_and_gruneisen_parameter": [[110, -1.0], [135, -0.6], [195, 1.95], [198, 1.95], [216, 0.83], [248, 1.67], [260, 1.33], [272, 1.56], [279, 1.76], [283, 1.93], [285, 2.24], [298, 1.79], [335, 0.77], [367, 1.11], [374, 0.87], [385, 0.98], [439, 0.86], [476, 1.74], [479, 0.79], [502, 1.47], [548, 1.1], [579, 1.12], [600, 1.06], [612, 0.95]]}]}, "measured": ["Measured: density 3.07 g/cm³ (tetragonal, X-ray density, powder X-ray diffraction).", "Measured: volume 11.00 Å³/atom (diffraction)."], "ground_state": {"method": "r²SCAN", "program": "dft", "energy_above_hull_meV_per_atom": 4, "magnetic_order": "none"}, "notes_on_the_results": {"notes": ["As a check, a set that samples the zone more coarsely (3 special wavevectors, in supercells of up to 16 atoms) gives a mean coefficient of 10.7 × 10⁻⁶/K and a mean Grüneisen parameter of 1.13, both at 300 K. Along an axis the two sets' coefficients differ by up to 0.5 × 10⁻⁶/K. Both sets were chosen by the learned potentials PET-OMAD and PET-MAD, which give 10.1 and 12.7 × 10⁻⁶/K for the mean coefficient at 300 K, on structures that the potentials relaxed and DFT didn't.", "By 1300 K its length along an axis has changed by over 1.7%, beyond which this first-order theory isn't trusted. At face value, and if the crystal stays solid, its mean coefficient is 13.7 × 10⁻⁶/K at 1300 K, which isn't counted as a result.", "In the coarser set of wavevectors, the Grüneisen parameters of the groups of modes differ by up to 0.06, and their mean frequencies by up to 2%.", "Modes with a negative Grüneisen parameter cancel 4% of what the rest adds to the mean coefficient. In the coarser set that share is 6%.", "In DFT the crystal has no imaginary mode at the wavevectors that were calculated for these numbers, near the volume that zero-point motion gives it. It is stable throughout the zone in the learned potentials PET-OMAD, PET-MAD and PET-OMat, on structures that the potentials relaxed and DFT didn't.", "A separate calculation of its harmonic spectrum, by frozen waves, found no imaginary mode at its own wavevectors."]}, "run_times": {"this_property": ["The learned potential PET-OMAD, relaxation, and quasi-harmonic phonons in supercells (8-atom unit cell): 2.0 min on 4 vCPUs (AMD EPYC).", "The learned potential PET-MAD, relaxation, and quasi-harmonic phonons in supercells (8-atom unit cell): 2.9 min on 4 vCPUs (AMD EPYC).", "The learned potential PET-OMat, relaxation, and quasi-harmonic phonons in supercells (8-atom unit cell): 2.0 min on 4 vCPUs (AMD EPYC).", "r²SCAN single point, 52 runs: from 5 s (8 atoms, 243 k-points) to 30 s (16 atoms, 100 k-points) on 4 vCPUs (Intel Xeon), summing to 18 min.", "r²SCAN single point, 128 runs: from 5 s (16 atoms, 120 k-points) to 38 s (32 atoms, 48 k-points) on 16 vCPUs, summing to 37 min.", "Together these used 12 vCPU-hours."]}}